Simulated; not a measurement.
{"formula": "Ba3Ti2O7", "space_group": "Fmm2", "property": "point defect", "of": {"defect": "interstitial H"}, "method": {"name": "r²SCAN supercell at one k-point, searched from several starting structures in PBEsol, relaxed in VASP, given its energies by single points in our DFT code, corrected for its size, and set against HSE06's band edges", "program": "VASP 6.6.1 for the supercells' structures, with our DFT code for their energies, our DFT code for the band edges and the permittivity, and pydefect 0.10.1 for the correction", "known_error": "Hydrogen's levels were 0.07 eV from measured ones on average in eight semiconductors, though in wide gaps it came out deep where a shallow state is also seen; formation energies were 0.5 eV off for Schottky and Frenkel pairs, nearly all in halides, and a like calculation of neutral oxygen vacancies was 0.8 eV off. All those tests but the oxygen vacancies' had VASP's energies for the supercells, and not our DFT code's. The cells weren't relaxed again in our DFT code, which would usually change the energies only slightly."}, "notes": ["Charges from +1 to −1 were calculated, in a supercell of 108 atoms whose images lie 12.1 Å apart. There, at one mean-value k-point, away from Γ, VASP relaxed eleven defect structures with PBEsol, and then, with r²SCAN, the best at each charge that the defect held. A relaxation stops, often at its first step in the second functional, once it is predicted to gain under 4 meV more in the first or 8 meV in the second, and that gain is counted. One that runs out of steps may have up to 50 meV left. The size correction (after Kumagai and Oba) uses a static permittivity of 27 to 50 by axis.", "Only its likeliest places were calculated, so a lower one may have been missed. Only the nearest neighbours are listed, so longer bonds may be left out. In such a compound of Ti, HSE06's gap may be too wide as well as too narrow, and the levels' depths err with it. The edges' error also passes into the formation energies of charged states, and of those with a shallow or localised carrier.", "The remaining notes are on the crystal's structure and ground state.", "The gap in r²SCAN is typically 20 to 30% too narrow, by our tests."], "values": {"host_band_gap_eV": 3.87, "stable_charges": [1, -1], "transition_levels": [{"charges": "+1/-1", "above_valence_band_eV": 3.33, "below_conduction_band_eV": 0.54}], "formation_energy_with_fermi_level_at_valence_band_top_eV": {"+1": -1.71, "-1": 4.94}, "formation_energy_with_fermi_level_in_mid_gap_eV": 0.23, "growth_for_these_energies": {"favours_the_defect": "most", "chemical_potentials_from_elements_at_0_K_eV": {"H": -0.71}, "in_equilibrium_with": ["H₂ gas at 1000 K and 1 bar"]}}, "structure": {"cell": {"a": 5.697, "b": 21.234, "c": 5.714}, "sites": [["Ba", "4a", 0, 0, 0], ["Ba", "8c", 0, 0.1835, 0.0014], ["Ti", "8c", 0, 0.095, 0.4882], ["O", "4a", 0, 0, 0.5147], ["O", "8c", 0, 0.1861, 0.5142], ["O", "16e", 0.245, 0.0945, 0.2659]], "relaxed_in": "r²SCAN", "starting_structure": "a calculated one from the Materials Project"}, "ground_state": {"method": "r²SCAN", "program": "our DFT code", "energy_above_hull_meV_per_atom": 5, "magnetic_order": "none"}, "notes_on_the_results": {"notes": ["Aligned by the mean electrostatic potential, HSE06's valence-band top lies 0.72 eV below r²SCAN's, and its conduction-band bottom 0.43 eV above r²SCAN's, whose gap is 2.72 eV with the supercell's settings. Unless it is said below, a deep level stays put while those edges move, so its depth changes by that edge's shift.", "The formation energies and levels are from single points in our DFT code with r²SCAN, at the same k-point, on the structures that VASP relaxed: the perfect cell's and the defect's at charges of +1, 0 and −1, and also as the trapped electron distorts it. The elements' energies are our DFT code's too, as the chemical potentials are. The structures, the spins, the orbitals that decide which states count and the relaxation that follows a capture are VASP's. So are r²SCAN's own gap and band edges above.", "The level (+1/−1) takes more than one electron at once (negative U), and there the charge 0 lies 0.32 eV higher with its electron self-trapped (and its self-interaction taken out).", "At a charge of +1, it has 1 O at 0.95 Å. At a charge of −1, it has 4 Ba at 2.40 to 2.43 Å and 4 O at 2.58 to 2.62 Å.", "The following capture's numbers are only for information, and aren't settled, since one of its two states is never stable. At a charge of 0 the defect can capture a hole from the valence-band top, which frees 3.65 eV. The atoms then move, by 2.1 amu^½ Å in mass-weighted distance, and give 0.66 eV to phonons, so the emission peaks at 2.99 eV. Of that relaxation, 0.25 eV is the correction for the cell's size, mostly for the ions' polarisation beyond it. The motion and its forces are only those within the cell. By the forces that set off that motion, the phonons' mean energy is 64 meV, and so the Huang–Rhys factor is 10. That makes the band 0.48 eV wide at half its height in the cold, and 0.52 eV at 300 K. The two states' parabolas cross 3.4 eV up, which is the classical barrier to capture without light. Any error in HSE06's gap passes into these energies. This capture is at the level (+1/0), 3.65 eV above the valence-band top and 0.22 eV below the conduction-band bottom. That isn't among the levels above, since the state at a charge of 0 misses being stable by 0.32 eV where it comes nearest. In that state the electron traps itself. 31% of its orbital is on one Ti, with 40% in all on four more Ti nearby. The first Ti's 6 bonds to O, of 1.85 to 2.18 Å, change by between −0.09 and +0.17 Å.", "With the Fermi level at the valence-band top, the formation energy is 1.94 eV at a charge of 0. By these runs that charge is never stable.", "H₂ is taken as no richer than at 1000 K and 1 bar, and all else is at 0 K. Steam and hydrogen's other gaseous compounds are counted only as solids at 0 K, so in a crystal that hydrogen reduces easily the true formation energy is higher. With the Fermi level less than 1.71 eV above the valence-band top its energy is below zero, so it would form until it had pushed the Fermi level back."]}, "run_times": {"this_property": ["Our DFT code, r²SCAN single point, 6 runs: from 15 s (12 atoms, 64 k-points) to 5.4 min (109 atoms, 1 k-point, spin-polarised) on 4 vCPUs (Intel Xeon), summing to 14 min.", "Our DFT code, HSE06 single point with band energies (12 atoms, 64 k-points, bands at 2 k-points): 19 min on 16 vCPUs (AMD EPYC).", "Our DFT code, r²SCAN single point with band energies, 2 runs (12 atoms, 135 k-points): 16 s (bands at 4 k-points) and 36 s (bands at 19 k-points) on 4 vCPUs.", "Our DFT code, r²SCAN DFPT Γ-point phonons, permittivity and Born charges with their ground state (12 atoms, 96 k-points, further k-points of its own for the field's response): 36 s on 16 vCPUs (AMD EPYC).", "pydefect, finite-size charge corrections, 16 runs: 2 to 4 s each on 4 vCPUs (AMD EPYC), summing to 43 s.", "Its runs, timed or not, include those on the perfect crystal, and any on an element, but not those behind its hull of competing phases."]}}